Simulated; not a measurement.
{"property": "adsorption energy", "adsorbate": "CO2", "adsorbate_name": "carbon dioxide", "adsorbate_formula": "CO2", "surface": "bare Rh(111)", "series": ["Adsorption of oxidants on bare Rh(111), changing the oxidant", "Adsorption of CO2 on the close-packed faces of bare metals, changing the metal"], "definition": "The energy of the slab with one adsorbate, less those of the relaxed clean slab and the free adsorbate, so that a negative one means binding. It has no zero-point, thermal or spin–orbit term.", "method": "Plane-wave PAW DFT, with a dipole correction and Gaussian smearing of 0.2 eV, extrapolated to none. r²SCAN+rVV10 relaxed the slabs at a cutoff of 570 eV with a shifted 2×2 mesh, and their energies are single points with a Γ-centred 3×3 mesh. rev-vdW-DF2 and vdW-DF2 each relaxed the lowest structure and its references again, with no search of its own (so a looser form may be lower in it) and with the slab scaled to its own lattice, at 510 eV (570 for vdW-DF2). The free adsorbate is in a box, at Γ with 0.01 eV of smearing. The DFT code's cutoffs are the middle of a smooth edge, and its single points have its search for lower electronic states. The slab's runs have no spin, though r²SCAN+rVV10 would lower the clean one's free energy at this smearing by 0.10 eV by making it magnetic, which is probably an artefact.", "slab": "The slab was cut from the bulk crystal, with 4 atomic layers. The lowest 2 are held at the bulk's places. Its cell has 64 Rh, and one adsorbate on one side, which is 1.01 per nm².", "search": "The learned potential PET-MAD with D3 and another learned potential proposed poses from 208 starts and 24 further moves. DFT took a few steps in 10 trials, and went on to relax 4. The search was for the whole molecule, and didn't look for its reactions, whose products may lie much lower. Starts were put in contact, so a barrier may lie between the gas and a structure here.", "known_errors": "Against 16 measured energies of NH₃ and small organic molecules on Cu, Ag, Au and Pt, r²SCAN+rVV10 failed our check. It missed them by 0.22 eV on average (31% of their mean), always binding too strongly, and changes between like cases by 0.22 eV (42%). The other methods' errors in the energies were 11% in rev-vdW-DF2, 34% in vdW-DF2 and 55% in RPBE (4 cases). Against the RPA on its own structures, on Cu, Ru, Mo and TiN, r²SCAN+rVV10 bound molecules more strongly by 0.42 eV on average (44%, in 38 cases), and atoms and radicals by 0.45 eV (12%, in 17). rev-vdW-DF2 did so by 21% and 13%. In 70 random cases, two searches that were at least as thorough as this one differed by over 0.05 eV in five (by up to 1.2 eV, or about 50%), and in a sixth only one of them found a minimum with the molecule whole. So a lower structure is missed in a few per cent or more. In 25 cases, 1.3 to 2 times the area moved the energy by 0.02 eV on average (1%), and 0.19 at most. On ten metallic faces two more held layers moved CO's and O's energies by 0.06 eV on average (2%), and by 0.13 at most.", "adsorption_energy_eV": {"r²SCAN+rVV10": -0.33, "rev-vdW-DF2": -0.16, "vdW-DF2": 0.21}, "agreement": "The functionals disagree on the sign, which is negative only in r²SCAN+rVV10 and rev-vdW-DF2. They span 0.54 eV, or 164% of r²SCAN+rVV10's value.", "in_r²SCAN+rVV10": {"geometry": {"about": "A bond here is a distance within 0.4 Å of the sum of two covalent radii, or 0.3 Å with H.", "binding": "Its C is bonded to 1 Rh of the surface; 1 of its O is bonded to 1 Rh of the surface.", "bonds_to_the_surface": {"adsorbate C (which had bonds to 2 O) to surface Rh": {"ang": [2.04], "bond_index_ICOBI": [0.55]}, "adsorbate O (which had bonds to 1 C) to surface Rh": {"ang": [2.08], "bond_index_ICOBI": [0.34]}}, "height_of_its_lowest_C_over_the_outermost_Rh_ang": 1.98, "its_most_changed_bonds_free_and_adsorbed_ang": {"C–O": [[1.16, 1.266], [1.16, 1.205]]}, "angles_free_and_adsorbed_deg": {"at its bonded C": [[180.0], [134.9]]}, "largest_move_in_the_slab_but_for_H_ang": {"Rh": 0.13}, "shortest_distance_to_its_periodic_images_ang": 8.58}, "parts_of_the_energy_eV": {"straining_the_slab": 0.11, "straining_the_adsorbate": 1.9, "joining_the_two_in_those_shapes": -2.34}, "rVV10's_term_within_the_whole_eV": -0.24, "bader_charges_e": {"net_on_the_adsorbate's_atoms": -0.5, "at_its_closest_bonds_before_and_after": {"adsorbate C (which had bonds to 2 O)": [2.34, 1.73], "adsorbate O (which had bonds to 1 C)": [-1.17, -1.11], "surface Rh": [-0.06, 0.04]}}, "dipole_of_the_free_adsorbate_debye": 0.0, "work_function_clean_and_covered_eV": [5.23, 5.76], "d_band_centre_of_the_clean_site_from_the_fermi_level_eV": {"Rh": -1.91}, "vibrations": {"about": "Harmonic and unscaled. The slab is fixed but for atoms bonded to the adsorbate (unless 6.5 or more times as heavy as their partner), so some modes are partly the slab's. The zero-point change is with all of it fixed. The adsorbed list has only modes with over 12% of their kinetic energy on the adsorbate. Modes against the surface are rough, and those under 100 cm⁻¹ aren't listed.", "free_per_cm": [2416, 1361, 668, 668], "adsorbed_per_cm": [1746, 1132, 699, 512, 347, 210, 161, 138, 113, 104], "change_of_zero_point_energy_on_adsorption_eV": -0.01}, "other_relaxed_structures": [{"binding": "No atom of it is within bonding distance of the surface, and it has no ordinary hydrogen bond.", "energy_from_the_same_zero_eV": -0.29}, {"binding": "Its C is bonded to 1 Rh of the surface; 1 of its O is bonded to 2 Rh of the surface.", "closest_bonds": ["adsorbate C (which had bonds to 2 O) to surface Rh, 2.00 Å", "adsorbate O (which had bonds to 1 C) to surface Rh, 2.18 Å"], "energy_from_the_same_zero_eV": -0.24}, {"binding": "Its C is bonded to 3 Rh of the surface; 2 of its O are each bonded to 1 Rh of the surface.", "closest_bonds": ["adsorbate C (which had bonds to 2 O) to surface Rh, 2.06 Å", "adsorbate O (which had bonds to 1 C) to surface Rh, 2.15 Å"], "energy_from_the_same_zero_eV": -0.24}], "structure": {"about": "In Å, from the slab's nearest atom, with z along the outward normal.", "cell_ang": [[10.714, 0.0, 0.0], [-5.357, 9.279, 0.0], [0.0, 0.0, 23.0]], "adsorbate": ["O -1.07 1.82 1.93", "C -0.44 0.73 1.86", "O 0.00 -0.05 2.66"], "nearest_atoms_of_the_slab": ["Rh 0.00 0.00 0.00", "Rh -1.34 2.33 -0.06", "Rh -2.71 -0.03 -0.13", "Rh 1.38 2.33 -0.14", "Rh -4.03 2.31 -0.13", "Rh 0.01 4.65 -0.13", "Rh -1.34 -2.33 -0.13", "Rh 2.69 -0.01 -0.12", "Rh 1.34 -2.32 -0.13", "Rh -2.68 4.65 -0.13"]}}, "as_the_other_functionals_relaxed_it": {"rev-vdW-DF2": {"lattice_longer_by_percent": 0.6, "bond_from_its_C_to_Rh_ang": 2.06}, "vdW-DF2": {"lattice_longer_by_percent": 4.3, "bond_from_its_C_to_Rh_ang": 2.14}}, "orbital_levels_from_the_vacuum_eV": {"about": "An empty level within 1.2 eV of the vacuum is left out.", "r²SCAN+rVV10": {"free_adsorbate": {"highest_filled": -9.39}}}, "runs_below": "They are those on the slab with its adsorbate, and any that ran out of memory. The references' had like inputs, and are left out with their warnings. The first steps were stopped after six on purpose, which the DFT code can call a failure.", "run_times": ["relaxations with a learned potential, and not DFT (67 atoms): 15 s on one shared H100.", "search for poses with the learned potential PET-MAD-S 1.6.0 and D3 (67 atoms): 612 s on 16 vCPUs (Intel Xeon).", "r²SCAN+rVV10 first steps from several poses in the DFT code, 3 runs (67 atoms): 796 to 1,028 s each on 8 vCPUs (AMD EPYC, Intel Xeon).", "r²SCAN+rVV10 relaxation (67 atoms): 833 s on 8 vCPUs (Intel Xeon).", "r²SCAN+rVV10 forces at displaced structures, for vibrations, in the DFT code (67 atoms): 1,323 s on 8 vCPUs (AMD EPYC).", "r²SCAN+rVV10 single point, 4 runs (67 atoms): 293 to 654 s each on 8 vCPUs (AMD EPYC, Intel Xeon).", "rev-vdW-DF2 relaxation (67 atoms): 166 s on 8 vCPUs (Intel Xeon).", "rev-vdW-DF2 single point (67 atoms): 133 s on 8 vCPUs (AMD EPYC).", "vdW-DF2 relaxation (67 atoms): 322 s on 8 vCPUs (Intel Xeon).", "vdW-DF2 single point (67 atoms): 90 s on 8 vCPUs (AMD EPYC)."]}